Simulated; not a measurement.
{"formula": "Fe4RhIr3", "space_group": "Pmmm", "property": "magnetic ground state among collinear orders", "method": {"name": "r²SCAN", "program": "dft", "known_error": "On metals of V to Ni other than oxides and halides in our tests, it told rightly whether a magnet has a net moment or is an antiferromagnet in 82 of 96, made strong magnets' net moments 14% too large on average, and gave moments to 13 of 22 that have no magnetic order. Its competing phases and elements may have used any of our builds. Put on one zero, their energies agreed within 0.13 meV per atom in nine of ten, but about one magnetic run in fifty ended in another state."}, "notes": ["The moments are spins alone, and a site's is that within a sphere whose radius is about 0.4 of its atom's shortest bond.", "A label such as Fe1 counts that element's sites, in the structure's order.", "The values with spin–orbit coupling rest on a further run, with no atom moved and the spins started along c. All the others leave it out.", "r²SCAN puts the magnetic metals Cr, Fe and Co too low in energy beside many of their compounds, so one that has been made can seem unstable, most of all where that element is among its competing phases.", "Plain r²SCAN's moments in the antiferromagnetic metals that we tested were about right where the measured ones are large, but 1 to 2 μB too high where those are about 2 μB or less. Plain r²SCAN also gives moments, small or large, to many metals that have no magnetic order."], "caution": "Some of these results are doubtful; see the notes after them.", "structure": {"cell": {"a": 2.994, "b": 4.221, "c": 8.439}, "sites": [["Fe", "1a", 0, 0, 0], ["Fe", "1c", 0, 0, 0.5], ["Fe", "2r", 0, 0.5, 0.2494], ["Rh", "1f", 0.5, 0.5, 0], ["Ir", "1h", 0.5, 0.5, 0.5], ["Ir", "2s", 0.5, 0, 0.2492]], "relaxed_in": "r²SCAN", "starting_structure": "a calculated one from the Alexandria database"}, "values": {"magnetic_order": "antiferromagnetic", "kind_of_order_is_decided_in_this_method": true, "net_moment_μB_per_formula_unit": 0.0, "site_moments_μB": {"Fe1": [3.39, -3.39], "Fe2": [3.35, -3.35], "Fe3": [3.37, -3.37]}, "with_spin_orbit": {"sizes_of_spin_moments_μB": {"Fe": 3.36}}, "without_it_on_the_same_k_points": {"sizes_of_spin_moments_μB": {"Fe": 3.37}}, "list_of_orders": [{"order": "the ground state's order (spins opposed in all of the Fe1–Fe1 pairs at 3.00 Å, all of the Fe1–Fe3 pairs at 3.00 Å, all of the Fe2–Fe3 pairs at 3.01 Å and none of the Fe3–Fe3 pairs at 4.25 Å)", "energy_meV_per_magnetic_atom": -80}, {"order": "spins opposed in all of the Fe1–Fe1 pairs at 3.00 Å, none of the Fe1–Fe3 pairs at 3.00 Å, none of the Fe2–Fe3 pairs at 3.01 Å and none of the Fe3–Fe3 pairs at 4.25 Å", "energy_meV_per_magnetic_atom": -18.5}, {"order": "spins opposed in none of the Fe1–Fe1 pairs at 3.00 Å, half of the Fe1–Fe3 pairs at 3.00 Å, half of the Fe2–Fe3 pairs at 3.01 Å and all of the Fe3–Fe3 pairs at 4.25 Å", "energy_meV_per_magnetic_atom": -16.6}, {"order": "parallel spins", "energy_meV_per_magnetic_atom": 0}]}, "ground_state": {"method": "r²SCAN", "program": "dft", "energy_above_hull_meV_per_atom": 3}, "notes_on_the_results": {"notes": ["By their coarse meshes of k-points, the list's energies can be several meV off.", "The crystal's relaxation moved far from the starting structure.", "Spins are opposed in all of the Fe1–Fe3 pairs at 2.98 Å and in all of the Fe2–Fe3 pairs at 2.99 Å. The spins form alternating (120) layers, 1.7 Å apart.", "This is the lowest state found from 29 collinear starts. The list's distances and energies, per Fe, are from rougher runs with fewer k-points, on the structure relaxed from parallel spins. With the two compared states relaxed and with the full k-points, this state lies 84 meV per Fe below parallel spins. The list leaves out further states, from +15.6 up."]}}